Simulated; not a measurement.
{"formula": "RbZnIn2Br5", "space_group": "I4/mcm", "property": "relaxed structure and formation energy", "method": {"name": "r²SCAN+rVV10", "program": "dft"}, "notes": ["A learned potential took the relaxation's first steps, and DFT finished it. No distortion of lower symmetry was looked for, except any that an order of spins or orbitals brings, so the crystal may be unstable against one.", "The hull is built from a list of measured and predicted phases of these elements, in the same method. Most of those were relaxed by a learned potential and then loosely by DFT, which in a few left the potential's cell as it was.", "A label such as Br1 counts that element's sites, in the structure's order.", "The formation energy is relative to bcc Rb, hcp Zn, fcc In and solid Br₂.", "Our list of phases has no other structure of this formula, so none was compared.", "The gap of a halide in r²SCAN+rVV10 is typically 25 to 35% too narrow, by our tests."], "structure": {"cell": {"a": 8.526, "c": 15.334}, "sites": [["Rb", "4a", 0, 0, 0.25], ["Zn", "4b", 0, 0.5, 0.25], ["In", "8h", 0.1528, 0.6528, 0], ["Br", "4c", 0, 0, 0], ["Br", "16l", 0.1569, 0.6569, 0.3476]], "relaxed_in": "r²SCAN+rVV10", "before_relaxation": {"source": "a calculated one from the Alexandria database", "space_group": "I4/mcm", "cell": {"a": 8.887, "c": 15.454}, "sites": [["Rb", "4a", 0, 0, 0.25], ["Zn", "4b", 0, 0.5, 0.25], ["In", "8h", 0.162, 0.662, 0], ["Br", "4c", 0, 0, 0], ["Br", "16l", 0.1517, 0.6517, 0.3484]]}}, "values": {"formation_energy_eV_per_atom": -1.132, "energy_above_hull_meV_per_atom": 0, "cohesive_energy_eV_per_atom": 2.82, "band_gap_eV": 2.31, "gap_is_direct": true, "least_direct_gap_eV": 2.31, "density_g_per_cm3": 4.65, "volume_Å3_per_atom": 30.96, "magnetic_order": "none", "dimensions_of_bonding": 3, "is_polar": false, "nearest_neighbours_Å": {"Zn–Br": 2.41, "In–Br": 3.23, "Rb–Br": 3.55}, "neighbours": {"Rb": "10 Br (8 at 3.55 and 2 at 3.83 Å)", "Zn": "4 Br at 2.41 Å [ZnBr₄ tetrahedron, angles 103 to 113°]", "In": "8 Br (2 at 3.23, 2 at 3.28 and 4 at 3.53 Å) and 1 In at 3.69 Å", "Br1": "4 In at 3.23 Å and 2 Rb at 3.83 Å", "Br2": "1 Zn at 2.41 Å, 3 In (1 at 3.28 and 2 at 3.53 Å) and 2 Rb at 3.55 Å"}, "lowest_mixture_of_other_formulas": [{"formula": "InBr", "space_group": "Cmcm", "share_of_atoms": 0.444, "formation_energy_eV_per_atom": -0.741, "structure_is_from": "the Materials Project"}, {"formula": "Rb2ZnBr4", "space_group": "P2_1/m", "share_of_atoms": 0.389, "formation_energy_eV_per_atom": -1.627, "structure_is_by_analogy": true}, {"formula": "ZnBr2", "space_group": "I4_1/acd", "share_of_atoms": 0.167, "formation_energy_eV_per_atom": -1.011, "structure_is_from": "the Materials Project"}], "energy_above_that_mixture_meV_per_atom": -1}, "notes_on_the_results": {"notes": ["Through its 4 Br, Zn shares edges with 4 In, and corners with 4 In. Through its 8 Br, In shares faces with 5 In, edges with 2 Zn, and corners with 2 Zn and 2 In. That count leaves out Rb.", "No moments survive from a start with parallel spins.", "The band gap is direct, at the zone-boundary point k = (0, 0, 1). Here k is in the reciprocal axes of the conventional cell."], "on_the_method": {"known_error": "On compounds with a large volume per atom in our tests, it missed measured formation enthalpies by 0.06 eV per atom and volumes by 1.7% on average. Its competing phases and elements may have used any of our builds. Put on one zero, their energies agreed within 0.13 meV per atom in nine of ten, but about one magnetic run in fifty ended in another state."}}, "run_times": {"relaxation_and_ground_state": ["The learned potential PET-MAD, first guess at the structure, which DFT may not use (18 atoms): 11 s on 4 vCPUs (Intel Xeon).", "r²SCAN+rVV10 single point (18 atoms, 16 k-points, spin-polarised): 20 s on 4 vCPUs (Intel Xeon).", "r²SCAN+rVV10 relaxation, 2 runs (18 atoms): 10 s (75 k-points, 2 steps) and 13 s (16 k-points, 7 steps) on 16 vCPUs (Intel Xeon).", "r²SCAN+rVV10 single point with band energies (18 atoms, 16 k-points, bands at 38 k-points): 9 s on 16 vCPUs (Intel Xeon).", "r²SCAN+rVV10 single point with band energies (18 atoms, 16 k-points, bands at 11 k-points): 19 s on 4 vCPUs (Intel Xeon).", "Together these used 12 vCPU-minutes."]}}